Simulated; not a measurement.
{"formula": "Ba6Co7F26", "space_group": "Cm", "property": "Bader charges", "method": {"name": "r²SCAN+U (U = 2.3 eV on Co), with Bader's analysis of the density", "program": "our DFT code", "known_error": "In our tests on over 100 crystals, our DFT code's and VASP's mean charges of an element differed by 0.01 e in the median, and by about 0.3 e at most, in perchlorates, where our DFT code's match a calculation with all the electrons."}, "notes": ["A Bader charge is not an oxidation state: in a salt it's usually smaller, and in an alloy it also counts how the atoms share the space.", "Our own script averages the atoms' charges, and gives any maximum of the density on a bond between two like atoms of a non-metal or metalloid to those atoms.", "The remaining notes are on the crystal's structure and ground state.", "The crystal's structure is within 0.1 Å of space group C2/m.", "In our tests on five chlorides and bromides, the gap in r²SCAN with a U was up to 1.5 eV too narrow. We have tested no fluoride, whose gap may be several eV too narrow.", "r²SCAN+U can choose the wrong magnetic order, or give one to a crystal that really has none.", "With a U, an order of the d orbitals can distort a crystal far more than it really does."], "structure": {"cell": {"a": 19.287, "b": 5.968, "c": 12.313, "beta": 128.69}, "sites": [["Ba", "2a", 0, 0, 0], ["Ba", "2a", 0.0155, 0, 0.4922], ["Ba", "2a", 0.2111, 0, 0.4419], ["Ba", "2a", 0.5048, 0, 0.7488], ["Ba", "2a", 0.7006, 0, 0.7001], ["Ba", "2a", 0.716, 0, 0.1923], ["Co", "2a", 0.1319, 0, 0.8824], ["Co", "2a", 0.3428, 0, 0.8146], ["Co", "2a", 0.3732, 0, 0.3763], ["Co", "2a", 0.5837, 0, 0.3126], ["Co", "2a", 0.8581, 0, 0.596], ["Co", "4b", 0.3579, 0.255, 0.095], ["F", "2a", 0.2128, 0, 0.6733], ["F", "2a", 0.2436, 0, 0.2645], ["F", "2a", 0.2674, 0, 0.0103], ["F", "2a", 0.4483, 0, 0.1772], ["F", "2a", 0.4722, 0, 0.9257], ["F", "2a", 0.5033, 0, 0.5173], ["F", "2a", 0.7279, 0, 0.4372], ["F", "2a", 0.7652, 0, 0.0143], ["F", "2a", 0.9506, 0, 0.1766], ["F", "2a", 0.988, 0, 0.7573], ["F", "4b", 0.1003, 0.2617, 0.2132], ["F", "4b", 0.1038, 0.2665, 0.4471], ["F", "4b", 0.1122, 0.2306, 0.7441], ["F", "4b", 0.1155, 0.2414, 0.9776], ["F", "4b", 0.3395, 0.251, 0.6887], ["F", "4b", 0.3466, 0.2675, 0.9193], ["F", "4b", 0.3693, 0.2664, 0.271], ["F", "4b", 0.3766, 0.2523, 0.502]], "relaxed_in": "r²SCAN+U (U = 2.3 eV on Co)", "starting_structure": "a guess, made by putting other elements into another crystal's structure, and relaxing or resizing it with learned potentials"}, "values": {"mean_charges_e": {"Ba": 1.74, "Co": 1.53, "F": -0.81}, "mean_basin_volumes_Å3": {"Ba": 23.1, "Co": 9.0, "F": 13.5}}, "ground_state": {"method": "r²SCAN+U", "program": "our DFT code", "energy_above_hull_meV_per_atom": 2, "magnetic_order": "ferrimagnetic"}, "notes_on_the_results": {"notes": ["The remaining notes are on the crystal's structure and ground state.", "The crystal's relaxation began in space group Immm with 39 atoms in the primitive cell, and didn't keep that symmetry."]}, "run_times": {"this_property": ["Our DFT code, r²SCAN+U single point with Bader charges (39 atoms, 80 k-points, spin-polarised): 3.6 min on 16 vCPUs (AMD EPYC)."]}}